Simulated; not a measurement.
{"formula": "KVO3", "space_group": "Pbcm", "property": "formation and cohesive energy", "units": {"formation energy": "eV per atom", "cohesive energy": "eV per atom"}, "notes": ["The measured volume is a single paper's, mostly at room temperature, and other papers' can differ from it by 1 or 2%.", "These energies are for 0 K, without zero-point motion, and without spin–orbit coupling unless their method names it.", "The starting structure is a measured one from the Crystallography Open Database, with 20 atoms in the primitive cell.", "The ground states with a U are in PBE+U (U = 2.4 eV on V).", "A method without structure_from relaxed the crystal itself. Its time sums all of its runs on this crystal, with any search of magnetic orders. A method with structure_from starts from that ground state, whose runs its time leaves out, and so does one with relaxed_again_from, which then relaxes the crystal by its own method. Runs on elements and free atoms, which many crystals share, are mostly left out too. Machines differ, so like runs' times can differ severalfold. K-points are counted before symmetry."], "calculated": {"the local density approximation": [{"method": "LDA", "program": "dft", "notes": ["Its PAW files were made for PBE, and in tests two programs' LDA formation energies typically differed by 0.01 eV per atom, and by 0.02 in oxides."], "values": {"formation energy": -2.581}, "volume_above_measured_percent": -9.3, "vCPU_hours": 0.09, "longest_run": "LDA relaxation (20 atoms, 36 k-points, 8 steps): 18 s on 4 vCPUs (AMD EPYC)"}], "GGAs": [{"method": "BLYP", "program": "dft", "values": {"formation energy": -2.521}, "volume_above_measured_percent": 10.7, "vCPU_hours": 0.11, "longest_run": "BLYP relaxation (20 atoms, 36 k-points, 7 steps): 17 s on 4 vCPUs (AMD EPYC)"}, {"method": "PBE", "program": "dft", "values": {"formation energy": -2.366}, "volume_above_measured_percent": 6.0, "vCPU_hours": 0.11, "longest_run": "PBE relaxation (20 atoms, 36 k-points, 7 steps): 15 s on 4 vCPUs (AMD EPYC)"}, {"method": "PBEsol", "program": "dft", "values": {"formation energy": -2.376}, "volume_above_measured_percent": -1.6, "vCPU_hours": 0.096, "longest_run": "PBEsol relaxation (20 atoms, 36 k-points, 8 steps): 19 s on 4 vCPUs (AMD EPYC)"}, {"method": "revPBE", "program": "dft", "values": {"formation energy": -2.276}, "volume_above_measured_percent": 15.5, "vCPU_hours": 0.1, "longest_run": "revPBE relaxation (20 atoms, 36 k-points, 8 steps): 21 s on 4 vCPUs (AMD EPYC)"}, {"method": "RPBE", "program": "dft", "values": {"formation energy": -2.283}, "volume_above_measured_percent": 17.4, "vCPU_hours": 0.11, "longest_run": "RPBE relaxation (20 atoms, 36 k-points, 8 steps): 22 s on 4 vCPUs (AMD EPYC)"}], "GGAs with dispersion forces": [{"method": "PBE+D3", "program": "dft", "values": {"formation energy": -2.367}, "volume_above_measured_percent": -0.4, "vCPU_hours": 0.099, "longest_run": "PBE+D3 relaxation (20 atoms, 36 k-points, 7 steps): 16 s on 4 vCPUs (AMD EPYC)"}, {"method": "revPBE+D3", "program": "dft", "values": {"formation energy": -2.268}, "volume_above_measured_percent": 1.1, "vCPU_hours": 0.09, "longest_run": "revPBE+D3 single point (20 atoms, 144 k-points): 16 s on 4 vCPUs (AMD EPYC)"}], "meta-GGAs": [{"method": "r²SCAN", "program": "dft", "values": {"formation energy": -2.542, "cohesive energy": 5.35}, "volume_above_measured_percent": -1.2, "vCPU_hours": 0.12, "longest_run": "r²SCAN single point (20 atoms, 144 k-points): 18 s on 4 vCPUs (AMD EPYC)"}, {"method": "r²SCAN+D3", "program": "dft", "values": {"formation energy": -2.548}, "volume_above_measured_percent": -3.8, "vCPU_hours": 0.12, "longest_run": "r²SCAN+D3 single point (20 atoms, 144 k-points): 18 s on 4 vCPUs (AMD EPYC)"}, {"method": "r²SCAN+D4", "program": "dft", "values": {"formation energy": -2.567}, "volume_above_measured_percent": -2.8, "vCPU_hours": 0.17, "longest_run": "r²SCAN+D4 single point with band energies (20 atoms, 36 k-points, bands at 73 k-points): 19 s on 16 vCPUs (AMD EPYC)"}, {"method": "r²SCAN+rVV10", "program": "dft", "values": {"formation energy": -2.57, "cohesive energy": 5.45}, "volume_above_measured_percent": -4.3, "vCPU_hours": 0.16, "longest_run": "r²SCAN+rVV10 single point with band energies (20 atoms, 36 k-points, bands at 73 k-points): 24 s on 4 vCPUs (Intel Xeon 6975P-C)"}], "functionals with a Hubbard U": [{"method": "PBE+U", "program": "dft", "is_fitted_to_such_measurements": true, "notes": ["The reference energies of O₂, F₂, Cl₂ and each metal with a U, and most values of U, were fitted to measured formation enthalpies, which may have included this crystal's."], "values": {"formation energy": -2.439}, "volume_above_measured_percent": 6.0, "vCPU_hours": 0.19, "longest_run": "PBE+U single point with band energies (20 atoms, 120 k-points, bands at 72 k-points): 28 s on 16 vCPUs (Intel Xeon)"}], "hybrid functionals": [{"method": "HSE06", "program": "dft", "values": {"formation energy": -2.414}, "volume_above_measured_percent": 2.7, "vCPU_hours": 0.38, "longest_run": "HSE06 relaxation (20 atoms, 12 k-points, 6 steps): 32 s on 16 vCPUs (Intel Xeon)", "notes_on_the_results": {"notes": ["Its formation energy is from bcc K (space group Im-3m), bcc V (space group Im-3m, ferromagnetic in the lowest state that our search found in HSE06, unlike the real metal; the moments lower it by about 35 meV per atom) and O₂ molecules."]}}, {"method": "HSE06+D3", "program": "dft", "values": {"formation energy": -2.399}, "volume_above_measured_percent": -4.5, "vCPU_hours": 0.43, "longest_run": "HSE06+D3 relaxation (20 atoms, 12 k-points, 5 steps): 27 s on 16 vCPUs (Intel Xeon)", "notes_on_the_results": {"notes": ["Its formation energy is from bcc K (space group Im-3m), bcc V (space group Im-3m, ferromagnetic in the lowest state that our search found in HSE06+D3, unlike the real metal; the moments lower it by about 35 meV per atom) and O₂ molecules."]}}, {"method": "HSEsol", "program": "dft", "values": {"formation energy": -2.442}, "volume_above_measured_percent": -2.8, "vCPU_hours": 0.92, "longest_run": "HSEsol relaxation (20 atoms, 12 k-points, 6 steps): 2.4 min on 16 vCPUs (AMD EPYC)", "notes_on_the_results": {"notes": ["Its formation energy is from bcc K (space group Im-3m), bcc V (space group Im-3m, ferromagnetic in the lowest state that our search found in HSEsol, unlike the real metal) and O₂ molecules."]}}, {"method": "r²SCAN0", "program": "dft", "values": {"formation energy": -2.537}, "volume_above_measured_percent": -2.3, "vCPU_hours": 0.35, "longest_run": "r²SCAN0 relaxation (20 atoms, 12 k-points, 6 steps): 33 s on 16 vCPUs (AMD EPYC)", "notes_on_the_results": {"notes": ["Its formation energy is from bcc K (space group Im-3m), bcc V (space group Im-3m, ferromagnetic in the lowest state that our search found in r²SCAN0, unlike the real metal) and O₂ molecules."]}}]}}